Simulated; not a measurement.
{"formula": "Tc2SeS3", "space_group": "P-1", "property": "electric field gradients and quadrupole couplings", "method": {"name": "r²SCAN+rVV10", "program": "dft", "known_error": "In our tests on 74 crystals, 83 quadrupole couplings of various elements lay typically 10% from the measured ones, and within 25% four times in five, though small ones can be far off."}, "notes": ["The gradients are for atoms at rest. Vzz is the tensor's principal value of largest size. A coupling is the size of eQVzz/h, for the isotope's tabulated quadrupole moment Q (Stone, IAEA, INDC(NDS)-0833, 2021). A site's number counts its element's sites in the structure's order."], "caution": "Some of these results are doubtful; see the notes after them.", "structure": {"cell": {"a": 6.423, "b": 6.57, "c": 6.418, "alpha": 91.08, "beta": 104.39, "gamma": 118.91}, "sites": [["Tc", "2i", 0.0117, 0.2076, 0.0022], ["Tc", "2i", 0.4368, 0.1875, 0.0067], ["Se", "2i", 0.2528, 0.6305, 0.2172], ["S", "2i", 0.2346, 0.8532, 0.7532], ["S", "2i", 0.2402, 0.1106, 0.2806], ["S", "2i", 0.278, 0.3943, 0.7868]], "relaxed_in": "r²SCAN+rVV10", "starting_structure": "a guess, made by putting other elements into another crystal's structure, and relaxing or resizing it with learned potentials"}, "values": {"sites": {"Tc1": {"Vzz_1e21_V_per_m2": 3.05, "asymmetry": 0.18, "isotope": "99Tc", "quadrupole_coupling_size_MHz": 9.5, "highest_NQR_line_MHz": 1.58}, "Tc2": {"Vzz_1e21_V_per_m2": 3.28, "asymmetry": 0.54, "isotope": "99Tc", "quadrupole_coupling_size_MHz": 10.2, "highest_NQR_line_MHz": 1.67}, "Se": {"Vzz_1e21_V_per_m2": -10.8, "asymmetry": 0.29}, "S1": {"Vzz_1e21_V_per_m2": -7.56, "asymmetry": 0.08, "Vzz_axis": "at 35° to its shortest bond (to Tc)", "isotope": "33S", "quadrupole_coupling_size_MHz": 12.7, "highest_NQR_line_MHz": 6.35}, "S2": {"Vzz_1e21_V_per_m2": -6.59, "asymmetry": 0.12, "Vzz_axis": "at 44° to its shortest bond (to Tc)", "isotope": "33S", "quadrupole_coupling_size_MHz": 11.1, "highest_NQR_line_MHz": 5.54}, "S3": {"Vzz_1e21_V_per_m2": -7.82, "asymmetry": 0.95, "Vzz_axis": "at 65° to its shortest bond (to Tc)", "isotope": "33S", "quadrupole_coupling_size_MHz": 13.1, "highest_NQR_line_MHz": 7.49}}}, "ground_state": {"method": "r²SCAN+rVV10", "program": "dft", "energy_above_hull_meV_per_atom": 5, "magnetic_order": "none"}, "notes_on_the_results": {"notes": ["By Löwdin's projections, S1's p orbital along the axis of Vzz holds 1.55 electrons, and the two across it 1.37 each on average; S2's p orbital along the axis of Vzz holds 1.53 electrons, and the two across it 1.37 each on average; S3's p orbital along the axis of Vzz holds 1.59 electrons, and the two across it 1.39 each on average. These counts move charge from anions to cations, so they compare only between sites with like neighbours, and to about 0.03 electron. In our tests such counts followed large changes of a gradient, but not always those of about 10%.", "Where the asymmetry is near 1, Vzz's sign and axis say little.", "The remaining notes are on the crystal's structure and ground state.", "At its size, the gap in r²SCAN+rVV10 is typically 20 to 40% too narrow, by our tests, and can be under half the real one."]}, "run_times": {"this_property": ["r²SCAN+rVV10 single point with electric field gradients (12 atoms, 180 k-points): 21 s on 16 vCPUs (Intel Xeon).", "r²SCAN+rVV10 single point (12 atoms, 180 k-points): 27 s on 16 vCPUs (Intel Xeon).", "Together these used 13 vCPU-minutes."]}}